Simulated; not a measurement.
{"formula": "Sr3LaNb3O12", "space_group": "R3", "property": "piezoelectric response", "method": {"name": "r²SCAN, from the Berry phases and stresses of strained cells, the Born charges and the vibrations at Γ, at 0 K", "program": "dft", "known_error": "In our tests of r²SCAN on three crystals like wurtzite, d₃₃ was 2 to 20% from the measured one, and a soft crystal's coefficients, or those whose electrons' and atoms' parts largely cancel, can be much further off."}, "notes": ["The coefficients are the independent ones of one domain, in Voigt's notation, with x along a and y in the plane of a and b. e is for a held strain, and d for a free crystal. Both change sign in the inverted crystal.", "The remaining notes are on the crystal's structure and ground state.", "In a wide-gap oxide of Ti, V, Nb, Ta, Mo or W, the gap in r²SCAN is typically 0 to 15% below the measured edge of absorption, by our tests."], "caution": "Some of these results are doubtful; see the notes after them.", "values": {"largest_longitudinal_e_C_per_m2": 1.11, "largest_longitudinal_d_pC_per_N": 9.5, "largest_shear_d_pC_per_N": 18.7, "size_of_hydrostatic_d_pC_per_N": 2.2, "largest_longitudinal_g_mV_m_per_N": 20.2, "largest_thickness_coupling_k2_percent": 1.2, "largest_shear_thickness_coupling_k2_percent": 2.7, "largest_clamped_film_e31f_C_per_m2": 1.11, "largest_harvesting_figure_GPa": 2.2, "e_C_per_m2": {"e11": -0.59, "e14": 0.11, "e15": 0.78, "e22": 0.27, "e31": 0.17, "e33": 0.37}, "d_pC_per_N": {"d11": -4.0, "d14": 5.4, "d15": 14.8, "d22": 4.0, "d31": 0.0, "d33": 2.1}, "elastic_constants_GPa": {"C11": 254, "C12": 109, "C13": 74.5, "C33": 170, "C44": 58.6, "C14": 18.4, "C15": -7.0}}, "structure": {"cell": {"a": 5.673, "c": 27.304}, "sites": [["Sr", "3a", 0, 0, 0], ["Sr", "3a", 0, 0, 0.145], ["Sr", "3a", 0, 0, 0.4266], ["La", "3a", 0, 0, 0.5721], ["Nb", "3a", 0, 0, 0.287], ["Nb", "3a", 0, 0, 0.7101], ["Nb", "3a", 0, 0, 0.8619], ["O", "9b", 0.0002, 0.4361, 0.5783], ["O", "9b", 0.0019, 0.4358, 0.4064], ["O", "9b", 0.0042, 0.5666, 0.1663], ["O", "9b", 0.1161, 0.7796, 0.3236]], "relaxed_in": "r²SCAN", "starting_structure": "a calculated one from the Materials Project"}, "ground_state": {"method": "r²SCAN", "program": "dft", "energy_above_hull_meV_per_atom": 5, "magnetic_order": "none"}, "notes_on_the_results": {"notes": ["The longitudinal e is largest in size along (x, y, z) = (0.33, 0.82, 0.47), at +1.11 C/m². Of that, +0.04 comes from the electrons with the atoms held, and +1.07 from the atoms' shifts.", "A plate's most nearly longitudinal thickness vibration has a coupling k² of up to 1.2%, with the plate's normal along (x, y, z) = (0.18, 0.70, 0.69). Along it, the static permittivity with the cell held is 44.5, and the stiffness against stretching is 194 GPa. A shear thickness vibration's k² is up to 2.7%, with the normal along (x, y, z) = (0.67, 0.75, 0.00). Its motion is along (x, y, z) = (−0.39, 0.25, 0.89), with an e of 0.92 C/m² in size and a stiffness at zero field of 51.6 GPa. The static permittivity along that normal is 67.1.", "In a film that its substrate holds in the plane, the transverse coefficient e₃₁,f, which is the charge on its faces for a stretch in the plane, is up to 1.11 C/m² in size, with the film's normal along (x, y, z) = (0.27, 0.93, 0.25). With that normal, e₃₁,f is −1.11 C/m² for a stretch along (x, y, z) = (0.92, −0.32, 0.24), against −0.52 for one across that. Of the −1.11, −0.04 comes from the electrons with the atoms held, and −1.07 from the atoms' shifts, to which the vibration at 85 cm⁻¹ (64% O, 14% La and 13% Sr, by kinetic energy) gives −0.56. The harvesting figure e₃₁,f²/ε is up to 2.2 GPa, with the normal along (x, y, z) = (0.23, 0.83, 0.50), where e₃₁,f is 1.05 C/m² in size and the film's relative permittivity is 55.9.", "In size, the largest longitudinal d is 9.5 pC/N, along (x, y, z) = (0.23, 0.86, 0.46). The largest voltage coefficient g of a plate with electrodes on its faces, which is d over the free crystal's permittivity, both along its normal, is 20.2 mV m/N, along (x, y, z) = (0.19, 0.69, 0.70). The largest shear coefficient of any cut is 18.7 pC/N in size, with the field along (x, y, z) = (0.71, 0.71, 0.05), and the shear in a plane that contains the field. The hydrostatic coefficient, which is the polarisation that an equal pressure on all sides gives, is 2.2 pC/N in size. For a field along the polar axis, in whichever sense gives the larger result, the least of the three principal strain coefficients is 0.0 pC/N. That is no further from zero than its error of 0.8 pC/N, so its sign isn't settled."]}, "run_times": {"this_property": ["r²SCAN DFPT Γ-point phonons, permittivity and Born charges with their ground state (19 atoms, 32 k-points, further k-points of its own for the field's response): 38 s on 16 vCPUs (AMD EPYC).", "r²SCAN DFPT Γ-point phonons with their ground state (19 atoms, 196 k-points): 1.9 min on 16 vCPUs (AMD EPYC).", "r²SCAN single point with Berry-phase polarisation (19 atoms, 5×5×5 k-mesh): 39 s on 4 vCPUs (AMD EPYC).", "r²SCAN single point with Berry-phase polarisation, 4 runs (19 atoms, 5×5×5 k-mesh): 16 to 17 s each on 16 vCPUs (AMD EPYC), summing to 67 s.", "Together these used 60 vCPU-minutes."]}}